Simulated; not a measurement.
{"formula": "C20H10CoN12", "space_group": "P-1", "property": "electric field gradients and quadrupole couplings", "method": {"name": "r²SCAN+rVV10", "program": "dft", "known_error": "In our tests on 74 crystals, none a known magnet or with a U, 83 quadrupole couplings lay typically 10% from the measured ones, but small ones can be far off, and in four salts with nearly degenerate d orbitals Fe's Mössbauer splittings were mostly 1.6 to 3 times too large."}, "notes": ["The gradients are for atoms at rest. Vzz is the tensor's principal value of largest size. A coupling is the size of eQVzz/h, for the isotope's tabulated quadrupole moment Q (Stone, IAEA, INDC(NDS)-0833, 2021). A site's number counts its element's sites in the structure's order.", "The gradients are those of the magnetic state, whose order, uneven filling of the orbitals or slight distortion can give a site a gradient or an asymmetry that the structure's symmetry forbids. Where it makes a site's atoms differ, the largest is given. An NQR line leaves out the hyperfine field of that order, which would split it.", "Our tests had no ²H, and no ¹⁴N in a molecule. Where water or a CH₃, NH₃ or NH₄ group turns, a measured coupling is an average, and can be far smaller.", "The remaining notes are on the crystal's structure and ground state.", "Without a U, the gap in r²SCAN+rVV10 of a compound with moments on an open d shell can be several times too narrow.", "r²SCAN+rVV10 can choose the wrong magnetic order, or give one to a crystal that really has none."], "caution": "Some of these results are doubtful; see the notes after them.", "values": {"sites": {"Co": {"Vzz_1e21_V_per_m2": -12.3, "asymmetry": 0.39, "Vzz_axis": "at 47° to its shortest bond (to N)", "isotope": "59Co", "quadrupole_coupling_size_MHz": 125, "highest_NQR_line_MHz": 26.3}, "C1": {"Vzz_1e21_V_per_m2": 2.63, "asymmetry": 0.36}, "C2": {"Vzz_1e21_V_per_m2": 3.09, "asymmetry": 0.19}, "C3": {"Vzz_1e21_V_per_m2": -2.19, "asymmetry": 0.31}, "C4": {"Vzz_1e21_V_per_m2": 3.01, "asymmetry": 0.04}, "C5": {"Vzz_1e21_V_per_m2": -2.63, "asymmetry": 0.12}, "C6": {"Vzz_1e21_V_per_m2": 2.23, "asymmetry": 0.46}, "C7": {"Vzz_1e21_V_per_m2": -3.29, "asymmetry": 0.02}, "C8": {"Vzz_1e21_V_per_m2": -3.26, "asymmetry": 0.01}, "C9": {"Vzz_1e21_V_per_m2": -3.33, "asymmetry": 0.08}, "C10": {"Vzz_1e21_V_per_m2": -4.47, "asymmetry": 0.03}, "N1": {"Vzz_1e21_V_per_m2": -6.47, "asymmetry": 0.77, "isotope": "14N", "quadrupole_coupling_size_MHz": 3.2, "highest_NQR_line_MHz": 3.01}, "N2": {"Vzz_1e21_V_per_m2": -9.55, "asymmetry": 0.49, "isotope": "14N", "quadrupole_coupling_size_MHz": 4.72, "highest_NQR_line_MHz": 4.11}, "N3": {"Vzz_1e21_V_per_m2": 5.37, "asymmetry": 0.79, "isotope": "14N", "quadrupole_coupling_size_MHz": 2.65, "highest_NQR_line_MHz": 2.51}, "N4": {"Vzz_1e21_V_per_m2": 5.45, "asymmetry": 0.76, "isotope": "14N", "quadrupole_coupling_size_MHz": 2.69, "highest_NQR_line_MHz": 2.53}, "N5": {"Vzz_1e21_V_per_m2": 5.25, "asymmetry": 0.87, "isotope": "14N", "quadrupole_coupling_size_MHz": 2.6, "highest_NQR_line_MHz": 2.51}, "N6": {"Vzz_1e21_V_per_m2": -6.27, "asymmetry": 0.9, "isotope": "14N", "quadrupole_coupling_size_MHz": 3.1, "highest_NQR_line_MHz": 3.02}, "H1": {"Vzz_1e21_V_per_m2": 2.93, "asymmetry": 0.05, "isotope": "2H", "quadrupole_coupling_size_MHz": 0.202, "highest_NQR_line_MHz": 0.154}, "H2": {"Vzz_1e21_V_per_m2": 2.82, "asymmetry": 0.06, "isotope": "2H", "quadrupole_coupling_size_MHz": 0.195, "highest_NQR_line_MHz": 0.149}, "H3": {"Vzz_1e21_V_per_m2": 2.89, "asymmetry": 0.06, "isotope": "2H", "quadrupole_coupling_size_MHz": 0.2, "highest_NQR_line_MHz": 0.153}, "H4": {"Vzz_1e21_V_per_m2": 2.6, "asymmetry": 0.18, "isotope": "2H", "quadrupole_coupling_size_MHz": 0.179, "highest_NQR_line_MHz": 0.143}, "H5": {"Vzz_1e21_V_per_m2": 2.92, "asymmetry": 0.07, "isotope": "2H", "quadrupole_coupling_size_MHz": 0.202, "highest_NQR_line_MHz": 0.155}}}, "structure": {"cell": {"a": 7.148, "b": 7.852, "c": 9.207, "alpha": 75.11, "beta": 79.86, "gamma": 89.29}, "sites": [["Co", "1a", 0, 0, 0], ["C", "2i", 0.0591, 0.663, 0.7705], ["C", "2i", 0.1051, 0.5525, 0.6755], ["C", "2i", 0.1159, 0.8408, 0.7098], ["C", "2i", 0.2047, 0.6143, 0.5243], ["C", "2i", 0.2139, 0.9002, 0.5588], ["C", "2i", 0.261, 0.7892, 0.4623], ["C", "2i", 0.3136, 0.7219, 0.0957], ["C", "2i", 0.3507, 0.2741, 0.9229], ["C", "2i", 0.4601, 0.4523, 0.2061], ["C", "2i", 0.4762, 0.6312, 0.1289], ["N", "2i", 0.0987, 0.9841, 0.7705], ["N", "2i", 0.1784, 0.1227, 0.6673], ["N", "2i", 0.182, 0.8037, 0.0681], ["N", "2i", 0.2128, 0.1867, 0.9704], ["N", "2i", 0.2474, 0.0749, 0.5407], ["N", "2i", 0.4371, 0.3037, 0.2691], ["H", "2i", -0.0169, 0.6153, 0.8863], ["H", "2i", 0.0664, 0.4134, 0.717], ["H", "2i", 0.2372, 0.5204, 0.4561], ["H", "2i", 0.3185, 0.1657, 0.4453], ["H", "2i", 0.3375, 0.8383, 0.3467]], "relaxed_in": "r²SCAN+rVV10", "starting_structure": "a measured one from the Crystallography Open Database"}, "ground_state": {"method": "r²SCAN+rVV10", "program": "dft", "energy_above_hull_meV_per_atom": 325, "magnetic_order": "antiferromagnetic"}, "notes_on_the_results": {"notes": ["By Löwdin's projections, Co's d orbitals hold 7.22 electrons, and dxy + dx²−y² − (dxz + dyz)/2 − dz² is −0.46, with z along the axis of Vzz. These counts move charge from anions to cations, so they compare only between sites with like neighbours, and to about 0.03 electron. A positive imbalance makes Vzz more positive, but uneven p orbitals, which aren't counted, often outweigh it.", "Where the asymmetry is near 1, Vzz's sign and axis say little.", "The remaining notes are on the crystal's structure and ground state.", "Its volume ends 6% smaller than in the measured structure from which it began. The calculation leaves out thermal and zero-point expansion."]}, "run_times": {"this_property": ["r²SCAN+rVV10 single point with electric field gradients (86 atoms, 48 k-points, spin-polarised): 2.7 min on 16 vCPUs (AMD EPYC).", "r²SCAN+rVV10 single point (86 atoms, 48 k-points, spin-polarised): 4.0 min on 16 vCPUs (AMD EPYC).", "Together these used 1.8 vCPU-hours."]}}